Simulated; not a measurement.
{"formula": "CuAs2O6", "space_group": "C2/m", "property": "a calculation that gave no result", "of": {"calculation": "magnetocrystalline anisotropy", "settings": {"functional": "r2SCAN", "self-consistent": false}}, "method": {"name": "magnetocrystalline anisotropy, for the crystal as relaxed in r²SCAN+U (U = 3 eV on Cu)", "program": "dft"}, "notes": ["The remaining notes are on the crystal's structure and ground state.", "In our tests on ten oxides and oxychlorides of divalent Cu, the gap in r²SCAN with a U missed measured ones by 0.4 eV on average, and was from 1.0 too narrow to 0.4 too wide.", "r²SCAN+U can choose the wrong magnetic order, or give one to a crystal that really has none.", "With a U, an order of the d orbitals can distort a crystal far more than it really does."], "caution": "The crystal's structure or ground state is in some doubt; see the notes after the results.", "structure": {"cell": {"a": 4.738, "b": 8.378, "c": 4.507, "beta": 94.78}, "sites": [["Cu", "2a", 0, 0, 0], ["As", "4h", 0, 0.3319, 0.5], ["O", "4i", 0.3474, 0, 0.2738], ["O", "8j", 0.1992, 0.182, 0.724]], "relaxed_in": "r²SCAN+U (U = 3 eV on Cu)", "starting_structure": "a calculated one, made by putting other elements into a structure from the Materials Project or the Crystallography Open Database and relaxing it with the learned potential PET-OMat"}, "ground_state": {"method": "r²SCAN+U", "program": "dft", "energy_above_hull_meV_per_atom": 0, "magnetic_order": "antiferromagnetic"}, "notes_on_the_results": {"notes": ["The anisotropy is not settled, since second variation couldn't be solved, and self-consistent runs alone aren't made for an order of so low a symmetry. The finest k-mesh has 108 points, with a smearing of 0.05 eV.", "The remaining notes are on the crystal's structure and ground state.", "The crystal's relaxation began in space group P-31m with 9 atoms in the primitive cell, and didn't keep that symmetry.", "Learned potentials relaxed some other structures of this formula and put them higher, and DFT didn't calculate them, so one may still be lower."]}, "run_times": {"this_calculation": ["r²SCAN single point with force-theorem magnetic anisotropy, stopped by an error (18 atoms, 75 k-points, spin-polarised): 21 s on 16 vCPUs (AMD EPYC).", "r²SCAN single point (18 atoms, 75 k-points, spin-polarised): 24 s on 4 vCPUs (AMD EPYC).", "r²SCAN single point (18 atoms, 108 k-points, spin-polarised): 15 s on 16 vCPUs (AMD EPYC).", "pymatgen, Ewald sums of magnetic dipoles: 1 s on 4 vCPUs (Intel Xeon).", "Together these used 11 vCPU-minutes."]}}